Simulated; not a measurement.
{"formula": "C12H12Eu2O16", "space_group": "P-1", "property": "Bader charges", "method": {"name": "r²SCAN+rVV10, with Bader's analysis of the density", "program": "our DFT code", "known_error": "In our tests on over 100 crystals, our DFT code's and VASP's mean charges of an element differed by 0.01 e in the median, and by about 0.3 e at most, in perchlorates, where our DFT code's match a calculation with all the electrons."}, "notes": ["Sites are numbered by element in the order of the structure's list, and are given only where an element's atoms differ by 0.05 e or more.", "A Bader charge is not an oxidation state: in a salt it's usually smaller, and in an alloy it also counts how the atoms share the space.", "Our own script averages the atoms' charges, and gives any maximum of the density on a bond between two like atoms of a non-metal or metalloid to those atoms.", "The remaining notes are on the crystal's structure and ground state.", "r²SCAN puts Eu's filled 4f levels too high, which narrows the gap of a compound of divalent Eu or closes it, and its volume can be 5% too small. It also binds trivalent Eu too weakly, by about 0.6 eV for each Eu atom beyond its usual error, in our test against measurement.", "Beside the open 4f shell of trivalent Ce, Eu or Yb, the gap in r²SCAN+rVV10 usually opens at the 4f levels, and was 4 to 8 times too narrow in our tests on five oxides.", "r²SCAN+rVV10 can choose the wrong magnetic order, or give one to a crystal that really has none."], "caution": "The crystal's structure or ground state is in some doubt; see the notes after the results.", "values": {"mean_charges_e": {"Eu": 2.23, "H": 0.46, "C": 0.85, "O": -1.26}, "charges_of_unlike_sites_e": {"H1": 0.11, "H2": 0.65, "H3": 0.64, "H4": 0.64, "H5": 0.09, "H6": 0.64, "C1": 1.71, "C2": 1.7, "C3": 0.0, "C4": 1.75, "C5": -0.01, "C6": -0.03, "O1": -1.25, "O2": -1.26, "O3": -1.29, "O4": -1.27, "O5": -1.27, "O6": -1.29, "O7": -1.23, "O8": -1.25}, "mean_basin_volumes_Å3": {"Eu": 14.3, "H": 3.3, "C": 7.8, "O": 16.3}}, "structure": {"cell": {"a": 5.94, "b": 8.694, "c": 9.442, "alpha": 64, "beta": 78.25, "gamma": 86.85}, "sites": [["Eu", "2i", 0.0534, 0.251, 0.1603], ["H", "2i", 0.1404, 0.3224, 0.643], ["H", "2i", 0.164, 0.8597, 0.0468], ["H", "2i", 0.2844, 0.9408, 0.5265], ["H", "2i", 0.3462, 0.7391, 0.0108], ["H", "2i", 0.3163, 0.7872, 0.3153], ["H", "2i", 0.4112, 0.9357, 0.662], ["C", "2i", 0.2589, 0.3697, 0.3364], ["C", "2i", 0.2483, 0.9164, 0.27], ["C", "2i", 0.297, 0.4015, 0.5811], ["C", "2i", 0.3142, 0.4132, 0.8345], ["C", "2i", 0.384, 0.4364, 0.4211], ["C", "2i", 0.4118, 0.4646, 0.6603], ["O", "2i", 0.0738, 0.2822, 0.4081], ["O", "2i", 0.119, 0.959, 0.1701], ["O", "2i", 0.1575, 0.4977, 0.8769], ["O", "2i", 0.1996, 0.7893, 0.9876], ["O", "2i", 0.2739, 0.8979, 0.6425], ["O", "2i", 0.3027, 0.0202, 0.32], ["O", "2i", 0.3469, 0.4052, 0.1904], ["O", "2i", 0.3707, 0.2726, 0.9366]], "relaxed_in": "r²SCAN+rVV10", "starting_structure": "a measured one from the Crystallography Open Database"}, "ground_state": {"method": "r²SCAN+rVV10", "program": "our DFT code", "energy_above_hull_meV_per_atom": 105, "magnetic_order": "ferromagnetic", "kind_of_order_is_decided_in_this_method": false}, "notes_on_the_results": {"notes": ["The remaining notes are on the crystal's structure and ground state.", "Its Eu has a moment of about 6 μB, which marks it as trivalent, or nearly so. The real trivalent ion has no moment in its ground state, since its orbital moment, which is left out here, cancels its spin. r²SCAN+rVV10 also puts its one empty majority-spin 4f level at or just above the Fermi level, which closes any real gap or makes it far too narrow.", "The magnetic order is undecided, since the lowest states are too close to rank with confidence."]}, "run_times": {"this_property": ["Our DFT code, r²SCAN+rVV10 single point with Bader charges (42 atoms, 96 k-points, spin-polarised): 1.9 min on 16 vCPUs (AMD EPYC)."]}}